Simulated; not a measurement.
{"formula": "FeTiSbO6", "space_group": "P-31c", "property": "Bader charges", "method": {"name": "r²SCAN+U (U = 2.5 eV on Fe and 1.4 eV on Ti), with Bader's analysis of the density", "program": "our DFT code", "known_error": "In our tests on over 100 crystals, our DFT code's and VASP's mean charges of an element differed by 0.01 e in the median, and by about 0.3 e at most, in perchlorates, where our DFT code's match a calculation with all the electrons."}, "notes": ["A Bader charge is not an oxidation state: in a salt it's usually smaller, and in an alloy it also counts how the atoms share the space.", "Our own script averages the atoms' charges, and gives any maximum of the density on a bond between two like atoms of a non-metal or metalloid to those atoms.", "The values leave out spin–orbit coupling.", "The remaining notes are on the crystal's structure and ground state.", "In our tests on oxides, the gap in r²SCAN with a U missed measured ones by 0.5 eV on average, and was about as often too wide as too narrow.", "r²SCAN+U can choose the wrong magnetic order, or give one to a crystal that really has none."], "structure": {"cell": {"a": 5.069, "c": 8.771}, "sites": [["Fe", "2b", 0, 0, 0], ["Ti", "2c", "1/3", "2/3", 0.25], ["Sb", "2d", "2/3", "1/3", 0.25], ["O", "12i", 0.003, 0.3426, 0.1297]], "relaxed_in": "r²SCAN+U (U = 2.5 eV on Fe and 1.4 eV on Ti)", "starting_structure": "a calculated one from the Alexandria database"}, "values": {"mean_charges_e": {"Fe": 2.02, "Ti": 2.39, "Sb": 3.06, "O": -1.25}, "mean_basin_volumes_Å3": {"Fe": 8.0, "Ti": 6.7, "Sb": 8.8, "O": 12.3}}, "ground_state": {"method": "r²SCAN+U", "program": "our DFT code", "energy_above_hull_meV_per_atom": 109, "magnetic_order": "antiferromagnetic"}, "notes_on_the_results": {"notes": ["The remaining notes are on the crystal's structure and ground state.", "Another structure of this formula, one from the Materials Project in space group P4_2nm, lies 102 meV per atom below the crystal."]}, "run_times": {"this_property": ["Our DFT code, r²SCAN+U single point with Bader charges (18 atoms, 320 k-points, spin-polarised): 34 s on 16 vCPUs (Intel Xeon)."]}}